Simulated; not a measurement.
{"formula": "Nb4FeRu5", "space_group": "C2/m", "property": "Bader charges", "method": {"name": "r²SCAN, with Bader's analysis of the density", "program": "our DFT code", "known_error": "In our tests on over 100 crystals, our DFT code's and VASP's mean charges of an element differed by 0.01 e in the median, and by about 0.3 e at most, in perchlorates, where our DFT code's match a calculation with all the electrons."}, "notes": ["Sites are numbered by element in the order of the structure's list, and are given only where an element's atoms differ by 0.05 e or more.", "A Bader charge is not an oxidation state: in a salt it's usually smaller, and in an alloy it also counts how the atoms share the space.", "Our own script averages the atoms' charges, and gives any maximum of the density on a bond between two like atoms of a non-metal or metalloid to those atoms.", "Electrons between the atoms, as in an electride, count as an atom's unless the density has a maximum there.", "The remaining notes are on the crystal's structure and ground state.", "r²SCAN puts the magnetic metals Cr, Fe and Co too low in energy beside many of their compounds, so one that has been made can seem unstable, most of all where that element is among its competing phases.", "r²SCAN can give a metal moments that are too large, or that the real one lacks, and can choose the wrong order."], "values": {"mean_charges_e": {"Nb": 1.21, "Fe": -0.2, "Ru": -0.92}, "charges_of_unlike_sites_e": {"Ru1": -0.62, "Ru2": -0.93, "Ru3": -1.08}, "mean_basin_volumes_Å3": {"Nb": 12.9, "Fe": 13.1, "Ru": 17.5}}, "structure": {"cell": {"a": 14.391, "b": 4.284, "c": 5.337, "beta": 112.36}, "sites": [["Nb", "4i", 0.1955, 0, 0.1253], ["Nb", "4i", 0.4193, 0, 0.6629], ["Fe", "2a", 0, 0, 0], ["Ru", "2c", 0, 0, 0.5], ["Ru", "4i", 0.2025, 0, 0.6146], ["Ru", "4i", 0.3829, 0, 0.1394]], "relaxed_in": "r²SCAN", "starting_structure": "a calculated one from the Alexandria database"}, "ground_state": {"method": "r²SCAN", "program": "our DFT code", "energy_above_hull_meV_per_atom": 52, "magnetic_order": "ferromagnetic"}, "run_times": {"this_property": ["Our DFT code, r²SCAN single point with Bader charges (10 atoms, 576 k-points, spin-polarised): 61 s on 16 vCPUs (AMD EPYC)."]}}